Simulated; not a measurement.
{"formula": "Ca3MnAl3Si2", "space_group": "P-62m", "property": "plasma frequency and Fermi velocity", "method": {"name": "r²SCAN", "program": "The DFT code and BoltzTraP2 26.3.1", "known_error": "In our tests on 28 metals, its plasma frequencies missed the measured ones by 13% in the median and were mostly too high, most of all in the magnets Fe and FeSn, at 1.7 and 2.6 times the measured."}, "notes": ["BoltzTraP2 interpolated the bands from 112 irreducible k-points. The sums over the Fermi surface are at 300 K, without spin–orbit coupling. The plasma frequency is Drude's, unscreened. All electrons are taken to have one mean free path λ, which isn't calculated. Correlations that make electrons heavier are left out.", "These are the figures of the magnetic order that is given, and can change much with that order.", "The remaining notes are on the crystal's structure and ground state.", "r²SCAN can give a metal moments that are too large, or that the real one lacks, and can choose the wrong order."], "values": {"plasma_frequency_eV": 2.56, "rms_fermi_velocity_1e5_m_per_s": 4.22, "resistivity_times_mean_free_path_1e-16_ohm_m2": 34.4, "lowest_plasma_frequency_eV": 2.34, "highest_plasma_frequency_eV": 2.66, "resistivity_times_mean_free_path_along_best_axis_1e-16_ohm_m2": 33.1, "resistivity_times_mean_free_path_along_worst_axis_1e-16_ohm_m2": 37.2, "spin_polarisation_of_current_percent": -12}, "structure": {"cell": {"a": 6.946, "c": 4.415}, "sites": [["Ca", "3f", 0.4276, 0, 0], ["Mn", "1a", 0, 0, 0], ["Al", "3g", 0.7575, 0, 0.5], ["Si", "2d", "1/3", "2/3", 0.5]], "relaxed_in": "r²SCAN", "starting_structure": "a calculated one from the Alexandria database"}, "ground_state": {"method": "r²SCAN", "program": "dft", "energy_above_hull_meV_per_atom": 66, "magnetic_order": "ferromagnetic"}, "notes_on_the_results": {"notes": ["The plasma frequency is 2.66 eV in the ab plane and 2.34 along c, with a root mean square of 2.56.", "The resistivity times λ is 33.1 × 10⁻¹⁶ Ω m² in the ab plane and 37.2 along c, with a harmonic mean of 34.4.", "The mean plasma frequency is 1.70 eV for the majority spin and 1.91 eV for the minority spin, which add in squares. In these sums the two spins have 0.07 and 0.22 states per eV and atom, with root-mean-square velocities of 5.82 and 3.59 × 10⁵ m/s. With one relaxation time, the current's spin polarisation is 12%, in favour of the minority spin."]}, "run_times": {"this_property": ["r²SCAN single point with band energies, 3 runs (9 atoms, 528 k-points, spin-polarised): from 15 s (bands at 48 k-points) to 32 s (bands at 320 k-points) on 16 vCPUs (AMD EPYC), summing to 65 s.", "BoltzTraP2, band interpolation and Boltzmann transport, 2 runs (9 atoms): 8 s (12 bands, 112 irreducible k-points) and 11 s (11 bands, 48 irreducible k-points) on 4 vCPUs (AMD EPYC).", "Together these used 19 vCPU-minutes."]}}